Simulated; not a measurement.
{"formula": "NaF", "space_group": "Fm-3m", "property": "the elastic constants, and the bulk, shear and Young's moduli, in a hybrid", "method": {"name": "small strains in a hybrid, starting from the crystal as relaxed in r²SCANh", "program": "dft", "run_in": "r²SCANh", "as_run": ["The DFT code strained the relaxed crystal in r²SCANh. Its stresses are corrected for a coarse k-mesh by runs of r²SCAN."], "in_general": "The crystal is strained slightly along each independent direction, in the hybrid that relaxed it and its own magnetic order. Each cell's atoms are relaxed on a coarse k-mesh, and r²SCAN's change of stress on a fine one corrects for that, except in a magnetic or correlated insulator, or where a strain nearly closes r²SCAN's gap. The moduli are Hill's means at 0 K. The DFT code relaxes the crystal and each strained cell's atoms, and gives the stresses. Our own scripts combine them and fit the constants."}, "notes": ["The DFT code strained the relaxed crystal in r²SCANh. Its stresses are corrected for a coarse k-mesh by runs of r²SCAN."], "values": {"bulk_modulus_in_GPa": 55, "shear_modulus_in_GPa": 36, "Young's_modulus_in_GPa": 89}, "structure": {"cell": {"a": 4.582}, "sites": [["Na", "4a", 0, 0, 0], ["F", "4b", 0.5, 0.5, 0.5]], "relaxed_in": "r²SCANh", "starting_structure": "a measured one from the Crystallography Open Database"}, "notes_on_the_results": {"notes": ["Elastic constants in GPa (atoms relaxed under strains of about 1%): C₁₁ = 121, C₁₂ = 22.8, C₄₄ = 29.4.", "A polycrystal, by Hill's mean: bulk modulus 55.5 GPa, shear modulus 36.1 GPa, Young's modulus 89.1 GPa, Poisson's ratio 0.23.", "Held at the hybrid's lattice and not its own, and with its atoms relaxed, r²SCAN gives a bulk modulus of 56.6 GPa and a shear modulus of 36.2 GPa."]}, "run_times": {"this_calculation": ["r²SCAN relaxation in a fixed cell for the elastic constants, 3 runs (2 atoms, 9×9×9 k-mesh, 1 step): 1 to 4 s each on 4 vCPUs (AMD EPYC), summing to 7 s.", "r²SCANh relaxation in a fixed cell for the elastic constants, 2 runs (2 atoms, 5×5×5 k-mesh, 1 step): 4 s each on 16 vCPUs.", "r²SCAN single point for the elastic constants, 4 runs (2 atoms): from 1 s to 2 s (both of those: 5×5×5 k-mesh) on 4 vCPUs (AMD EPYC), summing to 5 s.", "Together these used 2.9 vCPU-minutes."]}}